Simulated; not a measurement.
{"formula": "K3InNp2S6", "space_group": "C2/m", "property": "magnetic ground state among collinear orders", "method": {"name": "r²SCAN+rVV10", "program": "dft", "known_error": "On compounds of Ce, Yb and the actinides in our tests, it told rightly whether a magnet has a net moment or is an antiferromagnet in 29 of 41, and gave moments to 30 of 43 that have no magnetic order."}, "notes": ["The moments are spins alone, and a site's is that within a sphere whose radius is about 0.4 of its atom's shortest bond.", "The values with spin–orbit coupling rest on a further run, with no atom moved and the spins started along c. All the others leave it out. A small change in an actinide's spin doesn't show that the coupling matters little.", "A partly filled 5f shell has several states in r²SCAN, and a calculation can end in one that is up to 0.1 eV per atom above the lowest, with another gap and another ranking of the magnetic orders.", "The moments on neptunium are the spins alone, without the orbital moment, which opposes the spin and is usually as large or larger. The real moments on neptunium, and their order, may be quite different, or they may vanish.", "r²SCAN puts the filled 5f levels of neptunium too high and the empty ones too low, so the real gap may be much wider than r²SCAN's.", "With spin–orbit coupling a gap in r²SCAN+rVV10 is usually too narrow, so it needn't be nearer the real one than the gap without."], "caution": "Some of these results are doubtful; see the notes after them.", "structure": {"cell": {"a": 7.071, "b": 12.25, "c": 7.617, "beta": 108.06}, "sites": [["K", "2a", 0, 0, 0], ["K", "4g", 0, 0.3325, 0], ["In", "2d", 0, 0.5, 0.5], ["Np", "4h", 0, 0.1665, 0.5], ["S", "4i", 0.2481, 0, 0.7039], ["S", "8j", 0.2719, 0.1601, 0.2961]], "relaxed_in": "r²SCAN+rVV10", "starting_structure": "a calculated one from the Alexandria database"}, "values": {"magnetic_order": "ferromagnetic", "kind_of_order_is_decided_in_this_method": false, "net_moment_μB_per_formula_unit": 8.0, "magnetisation_T": 0.3, "site_moments_μB": {"In": 0.04, "Np": 3.63}, "with_spin_orbit": {"sizes_of_spin_moments_μB": {"Np": 3.49}, "net_spin_moment_μB_per_formula_unit": 7.75}, "without_it_on_the_same_k_points": {"sizes_of_spin_moments_μB": {"Np": 3.64}, "net_spin_moment_μB_per_formula_unit": 8.0}, "list_of_orders": null}, "ground_state": {"method": "r²SCAN+rVV10", "program": "dft", "energy_above_hull_meV_per_atom": 37}, "notes_on_the_results": {"notes": ["The magnetic order is undecided, since the lowest states are too close to rank with confidence. One of them has opposed spins and no net moment, and the values are for another.", "This is the lowest state found from 13 collinear starts. With the full k-points, and relaxed only where that promised a gain, the best other state lies 0.1 meV per Np higher.", "The runs that ranked the magnetic orders may have filled the f orbitals differently, so the energies of the first, rougher runs aren't listed.", "A run with spin–orbit coupling can settle in several states, so it was started both afresh and from the saved density of a run without the coupling. The start from the density gives the values with the coupling, since it ended 144 meV per Np atom below the fresh start, which had no gap, or one under 0.05 eV. These starts can't rule out a still lower state. Each run that read the density was on the DFT code, and its time includes a repeat of the run that saved it."]}}